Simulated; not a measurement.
{"formula": "Mg2ZnWO6", "space_group": "R3", "property": "orbital make-up of the electronic states", "method": {"name": "r²SCAN, with Löwdin's projections of the states", "program": "our DFT code", "known_error": "In our tests on 61 crystals, our DFT code and VASP agreed within 0.05 eV on a centre and 1 point on a share nine times in ten, but another choice of orbitals often changes a share by 10 to 60% of itself, and typically moves a centre by 0.1 eV, or by 0.3 for an early metal's d and 0.7 for a metal's p."}, "notes": ["Our DFT code projects the states on free atoms' orbitals, made orthogonal by Löwdin's method, and our own script averages over energy, so counts and shares are approximate.", "A shell's centre is the mean energy of the middle 80% of its filled states, over all its element's atoms, and its marks are the means around their 10% and 90% points. Its count includes its share of the bonds, so a formally empty shell has one too.", "What a shell has below the lowest energy that is counted, as in the 2s bands of N, O and F, is left out, so its count can be short.", "In our tests against measurement (in arXiv:1505.05245 and arXiv:2007.11150), r²SCAN put the d states of Zn and Cd 1.6 to 3.2 eV too high.", "Energies are from the valence-band top, and states are counted down to −12 eV, or −17 for Zn 3d. A shell may have gaps between its marks, so its centre is a mean and needn't be a level. Weight in a distant band can pull a mark far out, and the centre too.", "The shares of the highest filled and the lowest empty state are means over any states that are degenerate with them. Those within 0.3 eV can differ, since a flatter band nearby can outweigh that state.", "The rest of the states lies in shells that aren't named, such as most elements' outer s, or in no orbital, as between the atoms. Most metals' empty p shells aren't projected on, so their neighbours' counts and shares take in part of that weight.", "These states are calculated without spin–orbit coupling, which would split W 5d.", "The remaining notes are on the crystal's structure and ground state.", "In a wide-gap oxide of Ti, V, Nb, Ta, Mo or W, the gap in r²SCAN is typically 0 to 15% below the measured edge of absorption, by our tests."], "structure": {"cell": {"a": 5.15, "c": 13.976}, "sites": [["Mg", "3a", 0, 0, 0], ["Mg", "3a", 0, 0, 0.5006], ["Zn", "3a", 0, 0, 0.2306], ["W", "3a", 0, 0, 0.7047], ["O", "9b", 0.0043, 0.3597, 0.4318], ["O", "9b", 0.0024, 0.7109, 0.6071]], "relaxed_in": "r²SCAN", "starting_structure": "a calculated one from the Alexandria database"}, "values": {"filled_shells": {"Zn 3d": {"electrons_per_atom": 9.9, "centre_eV": -4.35, "lower_mark_eV": -5.4, "upper_mark_eV": -2.2}, "W 5d": {"electrons_per_atom": 3.0, "centre_eV": -4.64, "lower_mark_eV": -5.7, "upper_mark_eV": -2.5}, "O 2p": {"electrons_per_atom": 5.1, "centre_eV": -2.58, "lower_mark_eV": -5.3, "upper_mark_eV": -0.6}}, "shares_within_0.3_eV_of_the_valence_band_top_percent": {"O 2p": 88, "Zn 3d": 10, "the rest": 2}, "shares_within_0.3_eV_of_the_conduction_band_bottom_percent": {"W 5d": 61, "O 2p": 25, "the rest": 13}, "shares_of_the_highest_filled_state_percent": {"O 2p": 87, "Zn 3d": 11, "the rest": 1}, "shares_of_the_lowest_empty_state_percent": {"W 5d": 60, "O 2p": 22, "the rest": 18}}, "ground_state": {"method": "r²SCAN", "program": "our DFT code", "energy_above_hull_meV_per_atom": 38, "magnetic_order": "none"}, "run_times": {"this_property": ["Our DFT code, r²SCAN single point with density of states (10 atoms, 6×6×6 k-mesh, 13×13×13 k-mesh for the density of states): 19 s on 16 vCPUs (AMD EPYC)."]}}